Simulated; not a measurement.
{"property": "formation energy and charge levels of a defect in a 2D semiconductor or insulator", "host": "monolayer MoSe₂ (2H)", "formula": "MoSe2", "defect": "an adatom of La", "symbol": "La_ad", "series": ["Adatoms on monolayer MoSe₂, with what is put in changing", "Monolayers with La as an adatom, with the host changing"], "method": "Plane-wave PAW DFT in our DFT code, on a free-standing monolayer that repeats only in its plane, with no symmetry and no vibrations. r²SCAN+rVV10 made 114 rough relaxations in a cell of 48 sites at one k-point, from different sites, remade bonds, random moves and net spins, and from the lowest neutral shapes among 120 relaxations in a learned potential. The search had no starts from the learned potential PET-MAD. In 3,051 other cases its starts gave a neutral form over 0.1 eV (4% of a typical gap) below the other first starts' in 1.0%, and such a form of another defect in 2.4%. That test covered only neutral states. r²SCAN+rVV10 relaxed the lowest few at each charge in the main cell of 108 sites at Γ, and HSE06, which has no dispersion here, relaxed the lowest few of those, and each charge's shape at the next. r²SCAN+rVV10 also tried HSE06's lowest. rev-vdW-DF2 relaxed only r²SCAN+rVV10's lowest, or failing that HSE06's. Each of these three functionals has its own lattice, which is held. Forces were brought under 0.025 eV/Å. The charges from −2 to +2 were tried. The screened hybrid is a single point on HSE06's structure. It is r²SCAN with a share of exact exchange that follows the sheet's calculated screening, from 6% at short range to 100% at long range. Spin–orbit coupling is only in the values that name it, which are single points with any moment along the normal. Each listed charge's lowest state in the main cell was tested by our DFT code's search for lower electronic states. A charged cell is corrected to a lone defect by our own form of the dielectric-slab correction (after Komsa and others, Phys. Rev. X 4, 031044), with r²SCAN+rVV10's static polarisabilities and the far atoms' potentials.", "lab_check_and_known_error": "This kind missed its lab check for levels, sites and ionisation energies, and passed it for the type of doping. The levels were measured by tunnelling in Mo and W dichalcogenides on substrates, while these sheets are free, and are themselves uncertain by 0.1 to 0.35 eV. With spin–orbit shifts added, HSE06's one-electron levels missed 21 measured depths by 0.30 eV on average (14% of the gap, against a mark of 10%), mostly by being shallower, and ordered 87% of clearly different pairs rightly. Its charge transition levels missed 12 by 0.29 eV (15%), the screened hybrid's by 0.27 (14%), and both ordered only 55% rightly. HSE06 had the measured type of doping in 24 of 26 cases, and the site, shape or spin in 10 of 14, some of them measured on thicker crystals, and two hosts' ionisation energies missed by 3% on average. Before doubtful measurements were set aside those were 25 of 29, 10 of 15 and, for three hosts, 6%. No formation energy was checked against a measurement. In r²SCAN+rVV10, and mostly in Mo and W dichalcogenides, a cell about twice as large moved formation energies and levels by 0.02 eV on average (under 1% of the mean energy or gap), though a shallow carrier's can move by 0.2. In that functional VASP repeated 49 formation energies to 0.02 eV on average (0.7% of their mean size), and 99 levels to under 0.01 eV (0.3% of the gap). In 59 cases from across this kind, a search with three times the starts found an HSE06 state that was over 0.1 eV lower (4% of a typical gap) at 10 of 195 charges, by up to 0.85 eV, though at none in a Mo or W dichalcogenide.", "definitions": "A defect counts as named while its guests stay near their sites and no other atom leaves its own by most of a bond. Other defects of the same atoms, such as swaps, weren't searched in full. Charge transition levels are thermodynamic, between the lowest shapes and spins found at each charge, and include the weakly screened energy of charging a sheet in vacuum. Of the band gaps, only the screened hybrid's and G₀W₀'s have that energy too, so a level just beyond another method's edge (a negative depth) can be inside a free sheet's gap. The screened hybrid's depths can be a few tenths of an eV too large, as its gap is mostly wider than G₀W₀'s and lacks spin–orbit coupling. A substrate or a dielectric would narrow the gap, and make donors and acceptors shallower. A carrier spreads over the cell if its mean weight on the outer half of the atoms is over 60% of that on all. A charge that is only such a carrier isn't counted, and a method that doesn't hold a charge has no value for its levels. A defect that is positive at mid-gap acts as a donor, and one that is negative as an acceptor, while a neutral one may still be a deep trap. There two charges are given where a level lies within 0.1 eV, and a neutral defect's spread carrier counts as given up. The screening length is 2π times the in-plane polarisability. One-electron levels are Kohn–Sham eigenvalues above that method's valence band, aligned by the far atoms with no charge correction. They're among the ten bands on either side of the last filled one, less those that spread over the cell. Without spin or spin–orbit coupling each holds two electrons. HSE06's solid reservoirs have r²SCAN+rVV10's cells, which are scaled to its own minimum unless they hold layers, chains or molecules. In a limit that is rich in one of the host's elements, the monolayer sets the other's, and no further compound is considered. A method in which the monolayer is unstable against its elements has no such limits. Heights count from the bent sheet, and nearest atoms are in Å from the defect's middle, with z along the normal. Moments are Hirshfeld's. A small v is a vacancy.", "notes": ["La_ad(0) has another spin within 0.05 eV in HSE06, so its spin is undecided.", "La_ad(-1) is counted, in r²SCAN+rVV10 and the runs that start from it, with a net spin of 0 μB and another shape. There: One La lies 1.66 Å beyond the sheet's outer plane of atoms, in a hollow, with 3 Se at 2.65 Å and 3 Mo at 3.71 Å.", "La_ad(-1) has another spin within 0.05 eV in HSE06, so its spin is undecided.", "La_ad(-1) has opposed moments in HSE06, which favours them, so it may be a broken-symmetry stand-in for the true spin state. Its largest moment is 1.0 μB there, and 0.0 in r²SCAN+rVV10.", "In r²SCAN+rVV10 the level to the charge -2 lies well inside the conduction band, and isn't listed.", "The charge +3 wasn't tried, and may be stable too."], "host_values": {"lattice_constants_Å": {"HSE06": [3.281], "r²SCAN+rVV10": [3.304], "rev-vdW-DF2": [3.304]}, "bonds_in_HSE06_Å": {"Mo–Se": [2.51]}, "band_gap_eV": {"HSE06": 1.98, "screened hybrid": 2.44, "r²SCAN+rVV10": 1.57, "rev-vdW-DF2": 1.49, "r²SCAN+rVV10 with spin–orbit coupling": 1.46, "G₀W₀ from r²SCAN, on HSE06's structure": 2.18}, "valence_band_from_the_vacuum_eV": {"HSE06": -5.72, "screened hybrid": -5.99, "r²SCAN+rVV10": -5.58, "rev-vdW-DF2": -5.53, "r²SCAN+rVV10 with spin–orbit coupling": -5.48}, "static_screening_length_in_r²SCAN+rVV10_Å": 49.5, "carriers_trapped_by_the_perfect_sheet": {"about": "In the same cells and methods, the sheet with no defect was searched for a pair of holes or of electrons that traps itself, from joined atoms and broken bonds, and in HSE06 for a single carrier, from a few distortions. A positive depth means that they are lower trapped than in the band, and a negative one that the state is metastable. No barrier to trapping was calculated, and none of this was checked against a measurement.", "states": [{"carriers": "an electron", "structure_in_HSE06": "No bond is made or broken. The largest moment is 0.53 μB, on Mo.", "transition": "(0/-1)", "below_the_conduction_band_eV": {"HSE06": -0.29, "screened hybrid": -0.07}}]}, "formation_energy_eV_per_formula_unit": {"HSE06": -2.31, "r²SCAN+rVV10": -2.05, "rev-vdW-DF2": -1.85}}, "formation_energy_when_neutral_eV": {"from double-hcp La": {"HSE06": 1.67, "r²SCAN+rVV10": 1.56, "rev-vdW-DF2": 1.79}}, "energy_released_as_the_free_neutral_atom_joins_the_sheet_eV": {"HSE06": 2.24, "r²SCAN+rVV10": 2.67, "rev-vdW-DF2": 2.58}, "charge_with_the_Fermi_level_at_mid_gap": {"HSE06": "+1", "screened hybrid": "+1", "r²SCAN+rVV10": "+1", "rev-vdW-DF2": "+1"}, "charges_stable_within_the_gap": {"HSE06": [2, 1, 0], "screened hybrid": [2, 1, 0]}, "charge_transition_levels": [{"transition": "(+2/+1)", "from_the_vacuum_eV": {"HSE06": -5.38, "screened hybrid": -5.44, "r²SCAN+rVV10": -5.49, "rev-vdW-DF2": -5.56, "r²SCAN+rVV10 with spin–orbit coupling": -5.48}, "above_the_valence_band_eV": {"HSE06": 0.34, "screened hybrid": 0.54, "r²SCAN+rVV10": 0.09, "rev-vdW-DF2": -0.03, "r²SCAN+rVV10 with spin–orbit coupling": 0.0}, "below_the_conduction_band_eV": {"HSE06": 1.64, "screened hybrid": 1.89, "r²SCAN+rVV10": 1.48, "rev-vdW-DF2": 1.52, "r²SCAN+rVV10 with spin–orbit coupling": 1.46}}, {"transition": "(+1/0)", "from_the_vacuum_eV": {"HSE06": -4.36, "screened hybrid": -4.36, "r²SCAN+rVV10": -4.43, "rev-vdW-DF2": -4.53, "r²SCAN+rVV10 with spin–orbit coupling": -4.43}, "above_the_valence_band_eV": {"HSE06": 1.36, "screened hybrid": 1.63, "r²SCAN+rVV10": 1.15, "rev-vdW-DF2": 1.01, "r²SCAN+rVV10 with spin–orbit coupling": 1.05}, "below_the_conduction_band_eV": {"HSE06": 0.61, "screened hybrid": 0.81, "r²SCAN+rVV10": 0.42, "rev-vdW-DF2": 0.49, "r²SCAN+rVV10 with spin–orbit coupling": 0.41}}, {"transition": "(0/-1)", "from_the_vacuum_eV": {"HSE06": -3.58, "screened hybrid": -3.55, "r²SCAN+rVV10": -3.69, "rev-vdW-DF2": -3.92, "r²SCAN+rVV10 with spin–orbit coupling": -3.68}, "above_the_valence_band_eV": {"HSE06": 2.15, "screened hybrid": 2.44, "r²SCAN+rVV10": 1.89, "rev-vdW-DF2": 1.62, "r²SCAN+rVV10 with spin–orbit coupling": 1.8}, "below_the_conduction_band_eV": {"HSE06": -0.17, "screened hybrid": 0.0, "r²SCAN+rVV10": -0.32, "rev-vdW-DF2": -0.12, "r²SCAN+rVV10 with spin–orbit coupling": -0.34}, "notes_on_the_results": {"caution": ["In HSE06 and the screened hybrid the perfect sheet's own level for trapped electrons is deeper than this one or within 0.2 eV of it, so in this step the defect holds them little better, if at all. At the charge -1, r²SCAN+rVV10 has another shape or spin than HSE06, and rev-vdW-DF2 starts from that."]}}], "agreement_of_the_methods": "HSE06, r²SCAN+rVV10 and rev-vdW-DF2 agree on the sign of the formation energy from the elements, and span 0.23 eV, or 13% of the largest. HSE06, screened hybrid, r²SCAN+rVV10 and rev-vdW-DF2 agree on its charge at mid-gap. From the vacuum, the 4 functionals' (+2/+1) levels span 0.18 eV, or 9% of HSE06's gap. From the vacuum, the 4 functionals' (+1/0) levels span 0.17 eV, or 9% of HSE06's gap. From the vacuum, the 4 functionals' (0/-1) levels span 0.37 eV, or 19% of HSE06's gap.", "states": [{"charge": 2, "method": "HSE06", "net_spin_μB": 1, "structure": "One La lies 2.09 Å beyond the sheet's outer plane of atoms, in line with a site of Mo along the normal, with 3 Se at 2.84 and 2.88 (×2) Å and 1 Mo at 3.68 Å.", "largest_moments_μB": ["La 0.69", "Mo 0.08", "Mo 0.08"], "Bader_charges_e": ["La +1.55"], "one_electron_levels_in_the_gap_eV": {"HSE06": ["0.60: up, filled, 61% on La, 21% on Se, 18% on Mo", "1.53: up, empty, 42% on La, 30% on Mo, 28% on Se", "1.80: up, empty, 64% on Mo, 27% on Se, 9% on La", "1.92 (×3): up, empty, 54% on Mo, 34% on Se, 12% on La", "1.67: down, empty, 36% on Mo, 34% on La, 30% on Se", "1.84 (×2): down, empty, 64% on Mo, 26% on Se, 10% on La", "1.96 (×2): down, empty, 53% on Mo, 39% on Se, 8% on La"], "r²SCAN+rVV10 with spin–orbit coupling": ["0.53: filled", "1.03 (×2): empty", "1.09 (×3): empty", "1.12: empty", "1.20 (×2): empty", "1.28 (×3): empty", "1.33 (×3): empty", "1.38 (×4): empty", "1.45 (×2): empty"]}, "charge_correction_eV": 3.69, "nearest_atoms": ["La 0.00 0.00 3.80", "Se 0.00 1.94 1.73", "Se -1.71 -1.01 1.72", "Se 1.72 -1.01 1.72", "Mo 0.00 -0.02 0.12"]}, {"charge": 1, "method": "HSE06", "net_spin_μB": 2, "structure": "One La lies 2.09 Å beyond the sheet's outer plane of atoms, in line with a site of Mo along the normal, with 3 Se at 2.84 Å and 1 Mo at 3.70 Å.", "largest_moments_μB": ["La 1.02", "Mo 0.13", "Mo 0.13", "Mo 0.13", "Mo 0.13", "Mo 0.12", "Mo 0.12"], "Bader_charges_e": ["La +1.33"], "one_electron_levels_in_the_gap_eV": {"HSE06": ["1.16 (×2): up, filled, 46% on La, 27% on Mo, 27% on Se", "1.91: up, empty, 77% on Mo, 20% on Se"], "r²SCAN+rVV10 with spin–orbit coupling": ["0.96 (×2): filled"]}, "charge_correction_eV": 1.06, "nearest_atoms": ["La 0.00 0.00 3.76", "Se 0.00 1.95 1.69", "Se -1.69 -0.97 1.69", "Se 1.69 -0.97 1.69", "Mo 0.00 0.00 0.06"]}, {"charge": 0, "method": "HSE06", "net_spin_μB": 3, "structure": "One La lies 2.03 Å beyond the sheet's outer plane of atoms, in line with a site of Mo along the normal, with 3 Se at 2.82 Å and 1 Mo at 3.65 Å.", "largest_moments_μB": ["La 1.00", "Mo 0.68", "Mo 0.23", "Mo 0.23", "Mo 0.13", "Mo 0.13", "Mo 0.11"], "Bader_charges_e": ["La +1.29"], "one_electron_levels_in_the_gap_eV": {"HSE06": ["1.14: up, filled, 67% on Mo, 30% on Se", "1.28 (×2): up, filled, 44% on La, 29% on Mo, 28% on Se", "0.13: down, filled, 73% on Mo, 26% on Se"], "r²SCAN+rVV10 with spin–orbit coupling": ["1.07 (×2): filled", "1.19: filled"]}, "nearest_atoms": ["La 0.00 0.00 3.71", "Se 1.75 -1.01 1.75", "Se -0.05 1.94 1.67", "Se -1.71 -0.93 1.67", "Mo 0.12 -0.07 0.06"], "next_states_found": [{"higher_by_eV": {"HSE06": 0.02}, "net_spin_μB": 1, "structure": "One La lies 2.03 Å beyond the sheet's outer plane of atoms, in line with a site of Mo along the normal, with 3 Se at 2.81 and 2.83 (×2) Å and 1 Mo at 3.65 Å. Its moments are opposed (a broken-symmetry state), so this isn't a true gap between multiplets."}]}, {"charge": -1, "method": "HSE06", "net_spin_μB": 2, "structure": "One La lies 1.99 Å beyond the sheet's outer plane of atoms, in line with a site of Mo along the normal, with 3 Se at 2.79 (×2) and 2.83 Å and 1 Mo at 3.61 Å.", "largest_moments_μB": ["La 0.98", "Mo 0.69", "Mo -0.59", "Mo -0.56", "Mo 0.45", "Mo 0.30", "Mo 0.25"], "Bader_charges_e": ["La +1.24"], "one_electron_levels_in_the_gap_eV": {"HSE06": ["0.19: up, filled, 70% on Mo, 29% on Se", "1.17: up, filled, 61% on Mo, 30% on Se, 9% on La", "1.31: up, filled, 40% on La, 33% on Mo, 28% on Se", "1.40: up, filled, 41% on La, 33% on Mo, 26% on Se", "1.97: up, empty, 38% on Mo, 35% on La, 28% on Se", "0.17: down, filled, 72% on Mo, 27% on Se", "1.19: down, filled, 67% on Mo, 31% on Se"], "r²SCAN+rVV10 with spin–orbit coupling": ["0.11 (×2): filled", "1.08 (×4): filled"]}, "charge_correction_eV": 0.46, "nearest_atoms": ["La 0.00 0.00 3.66", "Se -1.71 -0.94 1.67", "Se 1.76 -1.02 1.74", "Se -0.03 1.96 1.61", "Mo 0.12 -0.07 0.05"], "next_states_found": [{"higher_by_eV": {"HSE06": 0.01}, "net_spin_μB": 4, "structure": "One La lies 1.99 Å beyond the sheet's outer plane of atoms, in line with a site of Mo along the normal, with 3 Se at 2.79 (×2) and 2.81 Å and 1 Mo at 3.61 Å."}, {"higher_by_eV": {"HSE06": 0.2}, "net_spin_μB": 0, "structure": "One La lies 1.64 Å beyond the sheet's outer plane of atoms, in a hollow, with 3 Se at 2.64 Å and 3 Mo at 3.68 Å. The sheet bends by 0.1 Å across the cell."}]}], "lowest_neutral_shapes_of_the_search": [{"method": "r²SCAN+rVV10, roughly, in the small cell", "above_the_lowest_eV": 0.0, "net_spin_μB": 3, "structure": "One La lies 2.02 Å beyond the sheet's outer plane of atoms, in line with a site of Mo along the normal, with 3 Se at 2.80 and 2.82 (×2) Å and 1 Mo at 3.65 Å."}, {"method": "r²SCAN+rVV10, roughly, in the small cell", "above_the_lowest_eV": 0.16, "net_spin_μB": 1, "structure": "One La lies 1.67 Å beyond the sheet's outer plane of atoms, in a hollow, with 3 Se at 2.66 Å and 3 Mo at 3.72, 3.75 and 3.79 Å."}, {"method": "r²SCAN+rVV10, roughly, in the small cell", "above_the_lowest_eV": 0.28, "net_spin_μB": 3, "structure": "One La lies 2.06 Å beyond the sheet's outer plane of atoms, in a hollow, with 3 Se at 2.84 Å and 3 Mo at 4.23 Å."}], "run_times": ["r²SCAN+rVV10 single point in our DFT code (48 atoms): 16 s on 4 vCPUs (AMD EPYC).", "r²SCAN+rVV10 rough relaxations of the search, up to eight in turn, in our DFT code, 20 runs (49 atoms): 318 to 12,649 s each on 4 vCPUs (AMD EPYC 9755).", "relaxations with a learned potential, and not DFT (49 atoms): 3 s on one shared H100.", "r²SCAN+rVV10 single point in our DFT code, 6 runs (108 to 109 atoms): 37 to 303 s each on 16 vCPUs (AMD EPYC, AMD EPYC 9755).", "r²SCAN+rVV10 relaxation in our DFT code, 19 runs (109 atoms): 113 to 1,208 s each on 16 vCPUs (AMD EPYC 9755, Intel Xeon 6975P-C).", "HSE06 single point in our DFT code (108 atoms): 18 s on one H200.", "HSE06 relaxation in our DFT code, 10 runs (109 atoms): 16 to 62 s each on one H100.", "HSE06 search for a lower electronic state in our DFT code, 5 runs (109 atoms): 54 to 156 s each on one H100.", "r²SCAN+rVV10 search for a lower electronic state in our DFT code, 4 runs (109 atoms): 439 to 926 s each on 16 vCPUs (AMD EPYC 9755, Intel Xeon 6975P-C).", "screened hybrid single point in our DFT code (108 atoms): 23 s on one H200.", "screened hybrid single point with a search for a lower electronic state in our DFT code, 4 runs (109 atoms): 103 to 166 s each on one H100.", "rev-vdW-DF2 single point in our DFT code (108 atoms): 30 s on 16 vCPUs (AMD EPYC).", "rev-vdW-DF2 relaxation with a search for a lower electronic state in our DFT code, 4 runs (109 atoms): 91 to 562 s each on 16 vCPUs (AMD EPYC 9755, Intel Xeon 6975P-C).", "r²SCAN+rVV10 spin–orbit single point in our DFT code (108 atoms): 14 s on one H200.", "r²SCAN+rVV10 spin–orbit single point with a search for a lower electronic state in our DFT code, 4 runs (109 atoms): 20 to 59 s each on one H100."]}